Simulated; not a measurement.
{"formula": "Ba2Pd4Ge3As", "space_group": "P-4m2", "property": "optical response and colour of a metal", "method": {"name": "r²SCAN", "program": "dft", "known_error": "In our tests on 21 metals, its reflectance near 633 nm missed the measured one by 4 percentage points in the median, but by 19 to 28 in copper, TiN and AuAl₂, and in an earlier test by 38 in VN."}, "notes": ["The spectrum is that of independent particles, without local fields or spin–orbit coupling. The free electrons' damping isn't calculated, but taken as 0.1 eV. The transitions between bands are smeared by 0.1 eV, and their lifetimes, which would smooth peaks and dips, are left out.", "A reflectance is a flat surface's at normal incidence, and the colour is that of its mirror reflection in daylight. They and ε are means over polarisations. The film is free-standing and has that mean ε, and the sunlight is AM1.5G. The sphere is far smaller than the wavelength, and a value for a range is a mean over photon energy.", "The lowest plasmon is taken as the first energy at which ε₁ rises through zero with an ε₂ under 2, or under 5 if that zero is sharp. The strongest peak of energy loss can lie far higher. Over 8 eV ε₁ often grazes zero, so the plasmon can be many eV wide, and another zero could have counted. Its energy hasn't been tested against measurement."], "values": {"unscreened_plasma_energy_of_free_electrons_eV": 3.9, "least_unscreened_plasma_energy_over_polarisations_eV": 2.34, "polarisation_of_plasmon_and_onset": "across c", "lowest_plasmon_eV": 12.32, "interband_onset_eV": null, "reflectance_percent": {"450 nm": 35, "550 nm": 58, "633 nm": 64, "650 nm": 65}, "permittivity_at_633_nm": {"ε1": -8.4, "ε2": 12}, "interband_ε2": {"0.5 eV": 72, "0.75 eV": 42, "1 eV": 30, "1.25 eV": 30, "1.5 eV": 24, "2 eV": 11, "3 eV": 6.6, "5 eV": 8.1}, "plasmonic_quality_−ε1/ε2_at_633_nm": 0.69, "colour_CIELAB": {"L*": 80, "a*": -1, "b*": 22, "C*": 23}, "sunlight_absorbed_by_an_opaque_piece_percent": 39, "daylight_through_a_10_nm_film_percent": 43, "width_of_hyperbolic_range_eV": 0.0, "absorption_of_a_small_sphere_in_water_um2_per_um3": {"400 to 700 nm": 30, "700 to 1350 nm": 4.8}, "mean_interband_ε2_from_800_to_2500_nm": 36}, "structure": {"cell": {"a": 4.568, "c": 10.153}, "sites": [["Ba", "2g", 0, 0.5, 0.256], ["Pd", "1a", 0, 0, 0], ["Pd", "1b", 0.5, 0.5, 0], ["Pd", "2g", 0, 0.5, 0.6214], ["Ge", "1c", 0.5, 0.5, 0.5], ["Ge", "2g", 0, 0.5, 0.8865], ["As", "1d", 0, 0, 0.5]], "relaxed_in": "r²SCAN", "starting_structure": "a calculated one from the Alexandria database"}, "ground_state": {"method": "r²SCAN", "program": "dft", "energy_above_hull_meV_per_atom": 65, "magnetic_order": "none"}, "notes_on_the_results": {"notes": ["The free electrons' plasma energy is 3.90 eV (4.5 across c and 2.3 along c). The plasmon is given for light polarised across c, where the crystal conducts best. That polarisation's ε₁ first rises through zero at 2.64 eV, but with an ε₂ of 5.8 that is too damped to count as a plasmon. The lowest zero that is sharp, or has little loss, is the plasmon at 12.32 eV.", "Up to 8 eV, the mean ε₂ of the transitions between bands has local peaks of 82 at 0.4 eV and 8.1 at 5.0 eV. For light polarised across c, the ε₂ of the transitions between bands is already over 1 at 0.3 eV, the lowest energy that is looked at, so no onset is given. A clear window, in which it stays under 1 just above the plasmon, is looked for only where the plasmon lies under 5 eV.", "Between 0.5 and 5 eV, a small sphere of it in water absorbs with its most prominent peak at 2.49 eV, where its cross-section for each volume is 42 μm² per μm³ and ε is −1.9 + 5.5i for the polarisation that absorbs most. By 5 eV that cross-section has risen further, to 51. The sphere's plasmon needs ε₁ near −3.5 and a small ε₂.", "From 0.32 eV to 1.35 eV, ε₁ is negative for one polarisation and positive for another, and that is the widest of several such stretches. But to count as hyperbolic it has to be larger in size than ε₂ in both, and no such range is 0.05 eV wide. Within that stretch it comes nearest at 1.04 eV, where ε is −23 + 31i across c and 19 + 29i along c."]}, "run_times": {"this_property": ["r²SCAN single point with independent-particle optics (10 atoms, 294 k-points, 147-point k-mesh for the optics, 169 bands, k·p interpolation between the k-points): 2.1 min on 4 vCPUs (AMD EPYC)."]}}